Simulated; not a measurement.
{"formula": "Ca2MgSbAs", "space_group": "Cmc2_1", "property": "band gap under pressure", "method": {"name": "r²SCAN+rVV10, from cells of slightly less and more volume with the shape and atoms relaxed, at 0 K", "program": "dft", "known_error": "In our tests of r²SCAN on nine mostly stiff crystals without moments, the gap's dE/d ln V was on average 1.0 eV from the measured one and its dE/dP 7 meV per GPa, though a soft crystal's error per GPa can be many times that."}, "notes": ["The slopes leave out spin–orbit coupling, which can change them.", "The remaining notes are on the crystal's structure and ground state.", "The gap in r²SCAN+rVV10 is typically 20 to 30% too narrow, by our tests.", "With spin–orbit coupling a gap in r²SCAN+rVV10 is usually too narrow, so it needn't be nearer the real one than the gap without."], "caution": "Some of these results are doubtful; see the notes after them.", "structure": {"cell": {"a": 4.403, "b": 16.458, "c": 7.62}, "sites": [["Ca", "4a", 0, 0.0389, 0], ["Ca", "4a", 0, 0.2107, 0.368], ["Mg", "4a", 0, 0.4003, 0.1655], ["Sb", "4a", 0, 0.4319, 0.7937], ["As", "4a", 0, 0.1758, 0.7544]], "relaxed_in": "r²SCAN+rVV10", "starting_structure": "a calculated one from the Open Quantum Materials Database"}, "values": {"gap_slope_with_pressure_meV_per_GPa": -24.5, "gap_slope_with_log_volume_eV": 1.07, "least_direct_gap_slope_with_log_volume_eV": 0.68, "hydrostatic_bulk_modulus_GPa": 43.5}, "ground_state": {"method": "r²SCAN+rVV10", "program": "dft", "energy_above_hull_meV_per_atom": 11, "band_gap_eV": 1.37, "band_gap_with_spin_orbit_eV": 1.25, "magnetic_order": "none"}, "notes_on_the_results": {"notes": ["With 2% less and more volume (steps of 0.02 in ln V), and the shape and atoms relaxed, the pressure changes by +0.90 and −0.84 GPa, which is a bulk modulus of 43.5 GPa. Each 1% of volume changes a by 0.19%, b by 0.37% and c by 0.45%.", "The r²SCAN+rVV10 gap changes by −23 meV when squeezed and by +20 meV when stretched, so dE/d ln V is 1.07 eV and dE/dP is −24.5 meV per GPa.", "The least direct gap changes by −15 meV when squeezed and by +12 meV when stretched, so its dE/d ln V is 0.68 eV and its dE/dP is −15.6 meV per GPa.", "A slope of under 1 eV in the volume is within the method's error, so even its sign is unsure."]}, "run_times": {"this_property": ["r²SCAN+rVV10 relaxation in a fixed cell, 6 runs (10 atoms, 160 k-points): from 10 s (1 step) to 23 s (4 steps) on 16 vCPUs (AMD EPYC), summing to 2.0 min.", "r²SCAN+rVV10 single point with band energies, 3 runs (10 atoms, bands at 26 k-points): from 25 s (40 k-points) to 25 s (45 k-points) on 4 vCPUs (AMD EPYC), summing to 75 s.", "Together these used 37 vCPU-minutes."]}}